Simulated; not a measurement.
{"formula": "LaAuSbS", "space_group": "R-3m", "property": "plasma frequency and Fermi velocity", "method": {"name": "r²SCAN+rVV10", "program": "The DFT code and BoltzTraP2 26.3.1", "known_error": "In our tests on 28 metals, its plasma frequencies missed the measured ones by 13% in the median and were mostly too high, most of all in the magnets Fe and FeSn, at 1.7 and 2.6 times the measured."}, "notes": ["BoltzTraP2 interpolated the bands from 776 irreducible k-points. The sums over the Fermi surface are at 300 K, without spin–orbit coupling. The plasma frequency is Drude's, unscreened. All electrons are taken to have one mean free path λ, which isn't calculated. Correlations that make electrons heavier are left out."], "structure": {"cell": {"a": 4.643, "c": 34.232}, "sites": [["La", "6c", 0, 0, 0.1107], ["Au", "6c", 0, 0, 0.3791], ["Sb", "6c", 0, 0, 0.2941], ["S", "6c", 0, 0, 0.1967]], "relaxed_in": "r²SCAN+rVV10", "starting_structure": "a calculated one from the Alexandria database"}, "values": {"plasma_frequency_eV": 2.42, "rms_fermi_velocity_1e5_m_per_s": 4.86, "resistivity_times_mean_free_path_1e-16_ohm_m2": 45.1, "lowest_plasma_frequency_eV": 0.76, "highest_plasma_frequency_eV": 2.92, "resistivity_times_mean_free_path_along_best_axis_1e-16_ohm_m2": 31.6, "resistivity_times_mean_free_path_along_worst_axis_1e-16_ohm_m2": 312}, "ground_state": {"method": "r²SCAN+rVV10", "program": "dft", "energy_above_hull_meV_per_atom": 135, "magnetic_order": "none"}, "notes_on_the_results": {"notes": ["The plasma frequency is 2.92 eV in the ab plane and 0.76 along c, with a root mean square of 2.42. On their own k-mesh, these sums have 0.25 states per eV and atom at the Fermi level.", "The resistivity times λ is 31.6 × 10⁻¹⁶ Ω m² in the ab plane and 312 along c, with a harmonic mean of 45.1."]}, "run_times": {"this_property": ["r²SCAN+rVV10 single point with band energies, 7 runs (8 atoms, 338 k-points): from 8 s (bands at 49 k-points) to 24 s (bands at 776 k-points) on 16 vCPUs (AMD EPYC), summing to 1.9 min.", "BoltzTraP2, band interpolation and Boltzmann transport, 4 runs (8 atoms, 4 bands): from 3 s (306 irreducible k-points) to 8 s (776 irreducible k-points) on 4 vCPUs (AMD EPYC), summing to 19 s.", "Together these used 32 vCPU-minutes."]}}